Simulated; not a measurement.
{"reaction": "[Ni(HO₂)₂(H₂O)₄] + HO₂⁻ ⇌ [Ni(HO₂)₃(H₂O)₃]⁻ + H₂O", "what": "Binding of HO₂⁻, to give Ni(II) with 3 × peroxide, at a net charge of −1", "ligand": {"name": "peroxide", "as_a_neutral_molecule": "H₂O₂", "SMILES_without_its_movable_protons,_and_with_its_donors_numbered": "[O-:1][O-:2]"}, "about": "An equilibrium in water at 25 °C and infinite dilution, of the sort that decides what wet etches, cleans and polishes dissolve and keep in solution. A complex here has one central atom, and is given in its lowest form found, with whatever number of bound waters that has. Ions and ligands are crossed to fill series, so many of these species would really precipitate, polymerise or react further, or form too slowly to be seen, and none of that is considered.", "series": ["Binding of HO₂⁻, to give M(II) with 3 × peroxide, at a net charge of −1", "Binding of L, with a charge of −1, to give Ni(II) with 3 × L, at a net charge of −1", "Binding of HO₂⁻, to give Ni(II) with n × peroxide, at a net charge of +2 − n"], "method": {"solvent": "There are two models of the water, both inside a continuum. The fuller one gives each solute 12 explicit outer waters, beyond any that are bound to its centre. The other has no outer waters. The continuum has no hydrogen bonds, and hydrates small or highly charged ions too weakly, so without outer waters a reaction that neutralises charge is often too favourable by many powers of ten.", "structures": "The learned potential OrbMol-v2, with a cheap continuum and corrections from DFT, searched the number of bound waters, the donors, the protons' places, the shape and the conformation. The lowest forms were then relaxed in B3LYP-D4 by PySCF, in C-PCM water with SMD's radii, with def2-SVP on H to F, def2-TZVP on heavier atoms (less the main groups' f functions), and diffuse functions on N, chalcogens and halogens. They were ranked by their free energy in ωB97M-V, the main method, less 8 kJ/mol for each bound water, which is our estimate of its gain from outer waters. The lowest was given outer waters, as were any close second and any likely form with one or two more bound waters, which may last only among outer ones. The lowest of those was then taken, by that method and the potential's vibrations, or by DFT's own where those were in doubt. It's used in every method. The model with no outer waters uses the form from which that cluster was begun, which needn't be its own lowest. Except under its clusters, a species is described below as it is with no outer waters.", "outer_waters": "The learned potential searched about 250 arrangements of the outer waters on that form, and B3LYP-D4 relaxed the whole of the likeliest cluster in which the solute keeps its protons and ligands. Its vibrations are from one-sided differences of DFT's forces, less the potential's estimate of their anharmonic error. A solute X has the chemical potential of X(H₂O)₁₂, less that of (H₂O)₁₂ at a twelfth of the liquid's concentration. One minimum so stands for the liquid's many arrangements. Bound waters may come off as it relaxes, which leaves more than 12 outer ones, and those further ones are subtracted at water's own chemical potential. The solute's conformation isn't searched again among the waters, so it may keep an inner hydrogen bond that they would really open. A free ligand, or an ion with only water's ligands, usually has the mean of two or three independent searches. Any CCSD(T) value with outer waters is ωB97M-V's, plus what CCSD(T) changes in the reaction without them, in which each proton is for this counted as H₃O⁺ less H₂O. There is none if a species has another form among the waters.", "free_energies": "All methods share the terms for nuclear motion: a rigid rotor with B3LYP-D4's unscaled harmonic vibrations, from differences of its forces, with Grimme's free-rotor entropy for modes under about 100 cm⁻¹. Small imaginary wavenumbers, which waters' nearly free turns often give, count as real. The terms include the spin's multiplicity and the symmetry number, which for a complex and its clusters is that of its donors on the nearest ideal polyhedron, halved if it's chiral and its ligand isn't. A linear complex has the whole molecule's, if that is larger. Other forms, conformers and orbital degeneracy aren't counted. Solutes are at 1 mol/L, and water is the pure liquid.", "stand_ins": "So it searched again, with a closed-shell element standing in for the centre, for the forms and outer waters of [Ni(HO₂)₃(H₂O)₃]⁻. DFT relaxed both results with the real element, and the second was taken if it was clearly lower or a new form.", "energies": "Final energies are single points by PySCF, in the def2-TZVPD basis with density fitting, in SMD's continuum of water at 25 °C, with SMD18's radii for Br and I and at least 2 Å for each metal. Elements past Kr have def2's scalar-relativistic core potentials, and there is no other relativity, no spin–orbit coupling and no counterpoise correction. The second continuum is C-PCM, with 1.2 times the van der Waals radii (1.32 Å for H, and at least 2.4 Å for metals) and no surface tensions. The values in a vacuum are on the same structures. There most ions with two or more negative charges don't bind their last electrons, which only the basis holds in. Open shells are unrestricted. Several fillings of the centre's open shell were tried where its levels lie close.", "water": "With outer waters, a water molecule's chemical potential is the step from (H₂O)₁₂ to (H₂O)₁₃, by the means of about 16 searches of each. Without them, it's that of one molecule in the continuum, at 55.34 mol/L.", "properties": "Charges, spins and Wiberg's bond orders are of ωB97M-V's orbitals in SMD, in intrinsic atomic orbitals that are built on the free atoms' Hartree–Fock orbitals. The frontier levels are that calculation's too, where the lowest empty one is often a diffuse state, and the dipole is about the centre of mass.", "tests": "Of 464 species that were searched again with twice the starts, 13 came out over 14 kJ/mol lower with outer waters, which is 2.5 powers of ten in a constant, and 13 as much higher. The largest fall was 25 kJ/mol. Of 925 searches of outer waters on ions that had several, 1 ended over 25 kJ/mol above their middle one, or the lower of two. Such a stray is left out, but wouldn't be noticed in a complex with a ligand, which nearly always has only one. In 189 reactions with no outer waters, ωB97M-V/def2-QZVPPD was 2.9 kJ/mol from the main method on average (4.2% of their free energies' mean size). In 189 reactions with no outer waters, ωB97M-V by Psi4 was 0.9 kJ/mol from the main method on average (1.3% of their free energies' mean size).", "runs": "The runs below include those on rival forms, whose warnings needn't apply to the forms that are used."}, "results": [{"model": "with 12 outer waters", "equation": "[Ni(HO₂)₂(H₂O)₄] + HO₂⁻ ⇌ [Ni(HO₂)₃(H₂O)₃]⁻ + H₂O", "known_error": "Against 553 binding constants that were measured, or follow from measured constants, ωB97M-V's values with 12 outer waters were 2.5 powers of ten off on average (50% of their mean size), with a mean error of +1.8. The other methods' average misses were: PBE0-D3(BJ) 3.3, r²SCAN-D4 2.9, CCSD(T) 2.5 (on 131). Between like-charged cases that differ only in the ion or the ligand, the 2741 changes were off by 67% of their measured mean size, and 92% of the 1754 of a power of ten or more had the right sign. Within one oxidation state, the 2708 changes were off by 67% of their measured mean size, and 92% of the 1736 of a power of ten or more had the right sign. The check of ωB97M-V, whose marks were 2 powers of ten, 50% and 85%, was missed. For the 172 with a ligand that we class, like this one, as binding by two donors, the mean error was +2.3, with a standard deviation of 1.8. For the 16 with this case's charges, the mean error was −0.1, with a standard deviation of 2.0. For the 43 with this ion, the mean error was +3.4, with a standard deviation of 2.5. Too few have this ligand to give an error for those.", "scatter": "Independent searches of one solute's outer waters scatter by about 6 kJ/mol, which here is a standard deviation of about 1.5 in the value.", "log₁₀ K of binding": {"ωB97M-V": 2.9, "PBE0-D3(BJ)": 1.5, "r²SCAN-D4": 2.7}, "agreement": "The 3 methods agree in sign, and span 1.4, or 48% of ωB97M-V's value. They share the structures and the model of the water, whose errors aren't in that spread."}, {"model": "with no outer waters", "equation": "[Ni(HO₂)₂(H₂O)₄] + HO₂⁻ ⇌ [Ni(HO₂)₃(H₂O)₃]⁻ + H₂O", "known_error": "Against 553 binding constants that were measured, or follow from measured constants, ωB97M-V's values with no outer waters were 9.3 powers of ten off on average (185% of their mean size), with a mean error of +9.3. The other methods' average misses were: PBE0-D3(BJ) 10.0, r²SCAN-D4 10.1, LC-ωPBE-D3(BJ) 10.4, CCSD(T) 9.1 (on 188). Between like-charged cases that differ only in the ion or the ligand, the 2741 changes were off by 121% of their measured mean size, and 93% of the 1754 of a power of ten or more had the right sign. Within one oxidation state, the 2708 changes were off by 120% of their measured mean size, and 93% of the 1736 of a power of ten or more had the right sign. The check of ωB97M-V, whose marks were 2 powers of ten, 50% and 85%, was missed. For the 172 with a ligand that we class, like this one, as binding by two donors, the mean error was +9.8, with a standard deviation of 4.6. For the 16 with this case's charges, the mean error was +8.7, with a standard deviation of 4.2. For the 43 with this ion, the mean error was +9.3, with a standard deviation of 5.4. Too few have this ligand to give an error for those.", "log₁₀ K of binding": {"ωB97M-V": 8.2, "PBE0-D3(BJ)": 8.9, "r²SCAN-D4": 10.9, "LC-ωPBE-D3(BJ)": 8.5}, "agreement": "The 4 methods agree in sign, and span 2.7, or 33% of ωB97M-V's value. They share the structures and the model of the water, whose errors aren't in that spread.", "in_another_continuum": {"ωB97M-V in C-PCM": 11.6}}], "free_energy's_parts_kJ_per_mol": {"ωB97M-V energy in a vacuum": -181.0, "ωB97M-V SMD solvation": 118.3, "B3LYP-D4 nuclear motion, with spin and symmetry": 15.9, "total with no outer waters": -46.8, "ωB97M-V change to the model with outer waters": 30.3, "total with 12 outer waters": -16.5}, "species": [{"species": "[Ni(HO₂)₂(H₂O)₄]", "spin": "triplet", "spins_tried": ["triplet"], "ωB97M-V_⟨S²⟩": 2.004, "coordination_number": 6, "shape": "octahedral", "opposite_each_other": ["H₂O and H₂O", "H₂O and H₂O", "O of HO₂ and O of HO₂"], "bonds_to_the_centre": [{"donor": "O of HO₂", "B3LYP-D4_lengths_Å": [2.02, 2.02], "ωB97M-V_bond_orders": [0.24, 0.24]}, {"donor": "H₂O", "B3LYP-D4_lengths_Å": [2.138, 2.138, 2.141, 2.141], "ωB97M-V_bond_orders": [0.15, 0.15, 0.14, 0.14]}], "ωB97M-V_charges_e": {"Ni": 1.36, "HO₂, on average": -0.78, "H₂O, on average": 0.05}, "ωB97M-V_spin_on_the_centre": 1.75, "the_ligands'_movable_protons_are_on": {"O": 2}, "most_positive_proton": {"on": "O", "ωB97M-V_charge_e": 0.428, "B3LYP-D4_bond_length_Å": 0.971}, "ωB97M-V_levels_eV": {"highest filled": -8.595, "lowest empty": 0.682}, "ωB97M-V_dipole_D": 6.08, "ωB97M-V_SMD_solvation_energy_kJ_per_mol": -177.5, "B3LYP-D4_zero_point_energy_kJ_per_mol": 346.8, "symmetry_number": 8, "searched": {"relaxations by the learned potential": 528, "constitutions ranked by DFT": 81, "forms that DFT began to relax": 12}, "other_forms": [{"form": "[Ni(HO₂)(H₂O₂)(OH)(H₂O)₃]", "spin": "triplet", "shape": "octahedral", "donors": {"OH of HO₂": 1, "OH of H₂O₂": 1, "H₂O": 3, "OH": 1}, "the_ligands'_movable_protons_are_on": {"O, bound to the centre": 2, "O": 1}, "free_energy_above_it_with_no_outer_waters_kJ_per_mol": {"ωB97M-V": 7.5, "PBE0-D3(BJ)": 2.0, "r²SCAN-D4": 0.6, "LC-ωPBE-D3(BJ)": 4.6}}, {"form": "[Ni(HO₂)₂(H₂O)₃]", "spin": "triplet", "shape": "square pyramidal", "donors": {"O of HO₂": 2, "H₂O": 3}, "the_ligands'_movable_protons_are_on": {"O": 2}, "free_energy_above_it_with_no_outer_waters_kJ_per_mol": {"ωB97M-V": 9.4, "PBE0-D3(BJ)": 3.9, "r²SCAN-D4": 9.7, "LC-ωPBE-D3(BJ)": 3.1}}], "forms_compared_with_outer_waters": {"about": "Each is from its own search, and as DFT left it. Their free energies are by ωB97M-V and the learned potential's vibrations, and are unsure by about 10 kJ/mol. ", "forms": [{"form": "[Ni(HO₂)₂(H₂O)₄]", "spin": "triplet", "shape": "octahedral", "donors": {"O of HO₂": 2, "H₂O": 4}, "the_ligands'_movable_protons_are_on": {"O": 2}, "free_energy_kJ_per_mol": 0}, {"form": "[Ni(HO₂)(H₂O₂)(OH)(H₂O)₃]", "spin": "triplet", "shape": "octahedral", "donors": {"OH of HO₂": 1, "OH of H₂O₂": 1, "H₂O": 3, "OH": 1}, "the_ligands'_movable_protons_are_on": {"O, bound to the centre": 2, "O": 1}, "free_energy_kJ_per_mol": 27}]}, "its_clusters_with_outer_waters": [{"hydrogen_bonds_given_to_the_outer_waters": 8, "hydrogen_bonds_taken_from_them": 8, "ωB97M-V_charge_on_them_e": -0.07, "B3LYP-D4_bonds_to_the_centre_Å": {"O of HO₂": [2.063, 2.063], "H₂O": [2.116, 2.119, 2.12, 2.138]}, "ωB97M-V_chemical_potential_less_that_with_no_outer_waters_kJ_per_mol": -45.0}]}, {"species": "HO₂⁻", "spin": "singlet", "the_ligands'_movable_protons_are_on": {"O": 1}, "most_positive_proton": {"on": "O", "ωB97M-V_charge_e": 0.394, "B3LYP-D4_bond_length_Å": 0.971}, "ωB97M-V_most_negative_donor's_charge_e": -0.85, "ωB97M-V_levels_eV": {"highest filled": -8.121, "lowest empty": 1.699}, "ωB97M-V_dipole_D": 3.72, "ωB97M-V_SMD_solvation_energy_kJ_per_mol": -365.7, "B3LYP-D4_zero_point_energy_kJ_per_mol": 34.9, "symmetry_number": 1, "searched": {"relaxations by the learned potential": 88, "constitutions ranked by DFT": 1, "forms that DFT began to relax": 3}, "its_clusters_with_outer_waters": [{"hydrogen_bonds_given_to_the_outer_waters": 1, "hydrogen_bonds_taken_from_them": 5, "ωB97M-V_charge_on_them_e": -0.4, "ωB97M-V_chemical_potential_less_that_with_no_outer_waters_kJ_per_mol": -34.4}, {"hydrogen_bonds_given_to_the_outer_waters": 1, "hydrogen_bonds_taken_from_them": 5, "ωB97M-V_charge_on_them_e": -0.4, "ωB97M-V_chemical_potential_less_that_with_no_outer_waters_kJ_per_mol": -32.3}, {"hydrogen_bonds_given_to_the_outer_waters": 1, "hydrogen_bonds_taken_from_them": 4, "ωB97M-V_charge_on_them_e": -0.36, "ωB97M-V_chemical_potential_less_that_with_no_outer_waters_kJ_per_mol": -36.6}]}, {"species": "[Ni(HO₂)₃(H₂O)₃]⁻", "spin": "triplet", "spins_tried": ["triplet"], "ωB97M-V_⟨S²⟩": 2.004, "coordination_number": 6, "shape": "octahedral", "opposite_each_other": ["H₂O and O of HO₂", "H₂O and O of HO₂", "H₂O and O of HO₂"], "bonds_to_the_centre": [{"donor": "O of HO₂", "B3LYP-D4_lengths_Å": [2.039, 2.046, 2.048], "ωB97M-V_bond_orders": [0.24, 0.23, 0.23]}, {"donor": "H₂O", "B3LYP-D4_lengths_Å": [2.139, 2.152, 2.187], "ωB97M-V_bond_orders": [0.14, 0.13, 0.12]}], "ωB97M-V_charges_e": {"Ni": 1.34, "HO₂, on average": -0.82, "H₂O, on average": 0.04}, "ωB97M-V_spin_on_the_centre": 1.73, "the_ligands'_movable_protons_are_on": {"O": 3}, "most_positive_proton": {"on": "O", "ωB97M-V_charge_e": 0.428, "B3LYP-D4_bond_length_Å": 0.971}, "ωB97M-V_levels_eV": {"highest filled": -8.381, "lowest empty": 0.812}, "ωB97M-V_dipole_D": 13.41, "ωB97M-V_SMD_solvation_energy_kJ_per_mol": -394.0, "B3LYP-D4_zero_point_energy_kJ_per_mol": 325.5, "symmetry_number": 3, "searched": {"relaxations by the learned potential": 1320, "constitutions ranked by DFT": 151, "forms that DFT began to relax": 38}, "other_forms": [{"form": "[Ni(HO₂)₂(H₂O₂)(OH)(H₂O)₂]⁻", "spin": "triplet", "shape": "octahedral", "donors": {"O of HO₂": 2, "OH of H₂O₂": 1, "OH": 1, "H₂O": 2}, "the_ligands'_movable_protons_are_on": {"O": 3, "O, bound to the centre": 1}, "free_energy_above_it_with_no_outer_waters_kJ_per_mol": {"ωB97M-V": 2.8, "PBE0-D3(BJ)": 1.1, "r²SCAN-D4": 4.0, "LC-ωPBE-D3(BJ)": 1.6}}, {"form": "[Ni(HO₂)₃(H₂O)₂]⁻", "spin": "triplet", "shape": "square pyramidal", "donors": {"O of HO₂": 3, "H₂O": 2}, "the_ligands'_movable_protons_are_on": {"O": 3}, "free_energy_above_it_with_no_outer_waters_kJ_per_mol": {"ωB97M-V": 13.9, "PBE0-D3(BJ)": 11.0, "r²SCAN-D4": 16.6, "LC-ωPBE-D3(BJ)": 9.5}}], "B3LYP-D4_harmonic_wavenumbers_cm⁻¹": "39 52 60 84 102 112 119 130 140 147 187 212 224 245 248 264 277 291 299 321 352 379 393 419 433 443 505 517 551 646 785 820 836 890 893 903 1289 1467 1484 1578 1585 1592 3054 3195 3405 3535 3734 3753 3800 3800 3828", "B3LYP-D4_atoms_Å": "Ni 0.000 0.000 0.000; O 0.427 1.254 -1.560; O -0.776 1.397 -2.394; O 1.074 -1.487 -0.889; O 1.489 -1.030 -2.229; O -1.810 -0.471 -0.835; O -2.901 0.162 -0.083; O 1.986 0.364 0.840; O -0.314 -1.330 1.662; O -0.974 1.518 1.150; H -1.359 0.702 -1.978; H 1.171 -0.078 -2.188; H -3.393 0.640 -0.772; H 2.417 1.136 0.440; H 2.254 -0.401 0.284; H -0.520 -0.850 2.481; H -1.093 -1.885 1.498; H -1.884 1.291 0.838; H -0.783 2.395 0.782", "forms_compared_with_outer_waters": {"about": "Each is from its own search, and as DFT left it. Their free energies are by ωB97M-V and the learned potential's vibrations, and are unsure by about 10 kJ/mol. ", "forms": [{"form": "[Ni(HO₂)₃(H₂O)₃]⁻", "spin": "triplet", "shape": "octahedral", "donors": {"O of HO₂": 3, "H₂O": 3}, "the_ligands'_movable_protons_are_on": {"O": 3}, "free_energy_kJ_per_mol": 0}, {"form": "[Ni(HO₂)₂(H₂O₂)(OH)(H₂O)₂]⁻", "spin": "triplet", "shape": "octahedral", "donors": {"O of HO₂": 2, "OH of H₂O₂": 1, "OH": 1, "H₂O": 2}, "the_ligands'_movable_protons_are_on": {"O": 3, "O, bound to the centre": 1}, "free_energy_kJ_per_mol": 17}]}, "its_clusters_with_outer_waters": [{"hydrogen_bonds_given_to_the_outer_waters": 6, "hydrogen_bonds_taken_from_them": 10, "ωB97M-V_charge_on_them_e": -0.35, "B3LYP-D4_bonds_to_the_centre_Å": {"O of HO₂": [2.074, 2.082, 2.092], "H₂O": [2.11, 2.116, 2.145]}, "ωB97M-V_chemical_potential_less_that_with_no_outer_waters_kJ_per_mol": -58.1}], "the_first_cluster's_B3LYP-D4_atoms_Å": "Ni 0.000 0.000 0.000; O 0.419 1.258 -1.617; O -0.833 1.583 -2.292; O 0.626 -1.587 -1.179; O 1.121 -1.061 -2.450; O -1.935 -0.261 -0.722; O -2.920 0.625 -0.107; O 1.935 0.340 0.769; O -0.252 -1.375 1.587; O -0.762 1.641 1.152; H -1.428 0.885 -1.910; H 0.926 -0.074 -2.318; H -3.523 0.823 -0.874; H 2.517 0.861 0.159; H 2.352 -0.551 0.786; H -0.609 -0.895 2.373; H -0.983 -1.980 1.311; H -1.670 1.665 0.781; H -0.302 2.449 0.812; O -2.389 -2.660 0.442; H -1.966 -3.250 -0.219; H -2.348 -1.779 -0.017; O 3.849 -0.982 -2.145; H 3.903 -1.526 -1.337; H 2.885 -1.033 -2.362; O -0.660 -1.379 -4.573; H -0.019 -1.387 -3.824; H -0.646 -0.439 -4.865; O 2.772 -2.248 0.195; H 2.599 -3.005 0.773; H 1.936 -2.118 -0.353; O -0.561 1.373 -4.987; H -1.355 1.768 -5.377; H -0.672 1.489 -4.008; O 0.746 3.458 -0.188; H 0.703 2.692 -0.834; H 0.283 4.190 -0.622; O -2.925 -1.446 -2.971; H -2.177 -1.399 -3.614; H -2.542 -1.086 -2.133; O -0.973 -3.616 -1.812; H -0.362 -2.849 -1.600; H -1.664 -3.216 -2.366; O 3.642 1.518 -1.014; H 3.826 0.655 -1.464; H 4.486 1.780 -0.615; O -1.450 0.227 3.502; H -2.329 -0.051 3.151; H -1.178 0.942 2.892; O -4.306 0.912 -2.429; H -5.265 0.777 -2.388; H -3.943 0.078 -2.812; O -3.767 -0.634 2.195; H -3.554 -0.168 1.351; H -3.550 -1.560 1.995"}], "run_times": ["a search by a learned potential (OrbMol-v2, with a cheap continuum), with single points by B3LYP-D4 in C-PCM water in PySCF, 3 runs (3 to 19 atoms): 18 to 738 s each on 8 vCPUs (AMD EPYC).", "relaxation of the likeliest forms by B3LYP-D4 in C-PCM water, in PySCF, 9 runs (16 to 19 atoms): 287 to 1,338 s each on 8 vCPUs (AMD EPYC, Intel Xeon).", "a search by a learned potential (OrbMol-v2, with a cheap continuum), with single points and forces by B3LYP-D4 in C-PCM water in PySCF, 2 runs (19 atoms): 714 to 1,170 s each on 8 vCPUs (Intel Xeon).", "relaxation of the likeliest forms by B3LYP-D4 in C-PCM water, in PySCF, 2 runs (3 atoms): 17 to 31 s each on 4 vCPUs (AMD EPYC).", "vibrations by B3LYP-D4 in C-PCM water, in PySCF, 2 runs (3 atoms): 5 to 7 s each on 4 vCPUs (AMD EPYC).", "def2-TZVPD single points in PySCF, in four functionals in SMD water, and in ωB97M-V also in C-PCM and a vacuum, 24 runs (3 to 19 atoms): 11 to 994 s each on 4 vCPUs (AMD EPYC, Intel Xeon).", "vibrations by B3LYP-D4 in C-PCM water, in PySCF, 6 runs (16 to 19 atoms): 286 to 629 s each on 16 vCPUs (AMD EPYC, Intel Xeon).", "a search of outer waters by a learned potential (OrbMol-v2, with a cheap continuum), 7 runs (39 to 55 atoms): 526 to 1,133 s each on 32 vCPUs (AMD EPYC, Intel Xeon).", "relaxation with outer waters by B3LYP-D4 in C-PCM water, in PySCF, 9 runs (39 to 55 atoms): 289 to 1,979 s each on 16 vCPUs (AMD EPYC, Intel Xeon).", "def2-TZVPD single points in PySCF, in three functionals in SMD water, 4 runs (55 atoms): 876 to 1,167 s each on 32 vCPUs (AMD EPYC, Intel Xeon).", "vibrations with outer waters by B3LYP-D4 in C-PCM water, in PySCF, 10 runs (39 to 55 atoms): 663 to 2,728 s each on 32 vCPUs (AMD EPYC, Intel Xeon).", "def2-TZVPD single points in PySCF, in three functionals in SMD water, 3 runs (39 atoms): 1,070 to 1,214 s each on 8 vCPUs (AMD EPYC).", "a search by a learned potential (OrbMol-v2, with a cheap continuum), with single points by B3LYP-D4 in C-PCM water in PySCF (19 atoms): 286 s on 16 vCPUs (Intel Xeon).", "a search by a learned potential (OrbMol-v2, with a cheap continuum), with single points and forces by B3LYP-D4 in C-PCM water in PySCF, 2 runs (19 atoms): 400 to 596 s each on 16 vCPUs (AMD EPYC, Intel Xeon).", "a search by a learned potential (OrbMol-v2, with a cheap continuum and a closed-shell stand-in for the centre), with single points by B3LYP-D4 in C-PCM water in PySCF (19 atoms): 326 s on 16 vCPUs (Intel Xeon).", "a search by a learned potential (OrbMol-v2, with a cheap continuum and a closed-shell stand-in for the centre), with single points and forces by B3LYP-D4 in C-PCM water in PySCF, 2 runs (19 atoms): 330 to 459 s each on 16 vCPUs (AMD EPYC).", "a search of outer waters by a learned potential (OrbMol-v2, with a cheap continuum), with a closed-shell stand-in for the centre, 2 runs (55 atoms): 1,374 to 1,546 s each on 32 vCPUs (AMD EPYC)."]}